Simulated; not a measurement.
{"formula": "Na3WO4Cl", "space_group": "P4/nmm", "property": "an insulator's band gap by Slater's half-occupation idea, a semilocal stand-in for GW", "method": {"name": "the DFT-1/2 method, starting from the crystal as relaxed in r²SCAN", "program": "VASP 6.6.1; Quantum ESPRESSO 7.5 for the free atoms' tabulated potentials", "run_in": "PBEsol-1/2", "in_general": "Ferreira, Marques and Teles's method (2008) adds to PBEsol the change in an atom's potential on losing half an electron, cut off to give the widest gap. It is self-consistent, without spin–orbit coupling. Against Tran and Blaha's measured gaps (2017), ours average 0.3 eV too wide for 32 semiconductors (at worst 1.0), and too narrow for five wide-gap oxides (0.5), seven wide-gap halides (1.0), and copper(I) oxide and halides (0.9). Quantum ESPRESSO's atomic code gives that change in the potential, and VASP the levels. Our own scripts trim the change, add it to the PAW data, choose the shells and radii, and find the band edges.", "caveats": ["Its base functional and its rule for d shells were kept here partly because the alternatives overshot measured gaps further, and this crystal may have been among those compared."]}, "values": {"band_gap_in_PBEsol-1/2_in_eV": 6.38, "excess_of_the_least_direct_gap_over_the_band_gap_in_PBEsol-1/2_in_eV": 0.04}, "structure": {"origin_choice": 2, "cell": {"a": 7.466, "c": 5.31}, "sites": [["Na", "2c", 0.25, 0.25, 0.3536], ["Na", "4d", 0, 0, 0], ["W", "2b", 0.75, 0.25, 0.5], ["O", "8i", 0.25, 0.5593, 0.298], ["Cl", "2c", 0.25, 0.25, 0.8386]], "relaxed_in": "r²SCAN", "starting_structure": "a measured one from the Crystallography Open Database"}, "notes_on_the_results": {"notes": ["Band gap in PBEsol-1/2, by VASP, on the structure that r²SCAN gave: 6.38 eV, indirect, from Z to Γ. The least direct gap is 6.42 eV, at Γ.", "In plain PBEsol, the valence top's projection on the atoms' orbitals is 90% O p. Cl 3p held at least a quarter of the top at a later stage, once another shell had been corrected. Half an electron was taken from each of O 2p and Cl 3p.", "The radii were scanned on a coarser k-mesh, where plain PBEsol gives a gap of 4.63 eV. Each shell was scanned with the other kept shells corrected. With O 2p's potential cut off at 1.24, 1.45 and 1.69 Å, the gap is 6.29, 6.35 and 5.61 eV, against 4.55 without it, so 1.35 Å was taken, at the peak of a curve through those. With Cl 3p's potential cut off at 1.74, 2.03 and 2.38 Å, the gap is 6.25, 6.38 and 6.38 eV, against 4.22 without it, so 2.19 Å was taken, at the peak of a curve through those.", "With the correction, the projection is 97% O p at the valence top, and 74% W d and 22% O p at the conduction bottom.", "Band gap in r²SCAN itself, by our DFT code in the ground state: 5.29 eV, indirect, from Z to Γ."]}, "run_times": {"this_calculation": ["VASP, PBEsol-1/2 ground state and band-edge search, with the coarser runs that choose the correction (18 atoms, 45 k-points): 9.7 min on 16 vCPUs (Intel Xeon)."]}}